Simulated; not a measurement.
{"title": "On MnCl₂(10-14), one Mn atom takes 2 NMe₃", "sort": "ligand addition", "process": "A model of a step in thermal atomic layer etching. Materials and reagents are varied systematically, so this pair needn't be a known or workable etch.", "surface": "MnCl₂(10-14). The reacting atom is one of the top Mn atoms, chosen for its low coordination. It starts with 5 Cl as neighbours, of which no Cl is terminal.", "notation": "Each energy is that of its equation's right side less the left, so it's negative where energy is released. What isn't in square brackets is a gas. NMe₃ is trimethylamine.", "series": [{"series": "On chlorides, heavier halides and chlorinated surfaces, a metal atom takes 2 NMe₃", "what_changes": "the surface", "here": "MnCl₂(10-14)"}, {"series": "On the (10-14) face of a dichloride of the CdCl₂ type, a metal atom takes 2 NMe₃", "what_changes": "the compound", "here": "MnCl₂"}, {"series": "On MnCl₂(10-14), one Mn atom takes 2 of a neutral base", "what_changes": "the ligand", "here": "NMe₃"}, {"series": "On MnCl₂(10-14), one Mn atom takes one NMe₃ after another", "what_changes": "their number", "here": 2}], "method": {"slab": "The slab was cut from the crystal, at r²SCAN+rVV10's lattice, as a stoichiometric and nonpolar one whose ending the learned potential PET-MAD chose. Both its sides were relaxed in r²SCAN+rVV10 before its lowest atoms were held. Its ions start in high spin, all parallel. The searches for lower electronic states keep that order, and no Hubbard U is used. For this record DFT relaxed all but the 18 held atoms of the slab's 72 (Mn₂₄Cl₄₈), in a periodic cell of 13.15 by 13.15 Å at 66° (1.58 nm²) that is 27.5 Å high.", "dft": "Plane-wave PAW DFT in our DFT code, with a cutoff of 570 eV (around which the plane waves fade out), the Γ point alone, Gaussian smearing of 0.02 eV and a dipole correction. Each gas is one molecule in a box, at the same cutoff. Structures were converged on r²SCAN+rVV10's own forces, to 0.03 eV/Å unless a doubt says otherwise, by our optimiser, in which a learned potential only chooses the next point. Each energy is then a single point with a search for lower electronic states, magnetic ones included. The values in HSE06-D3(BJ), rev-vdW-DF2, RPBE and ωB97M-V are such single points on r²SCAN+rVV10's structures, and not those methods' own minima or saddles. RPBE has no dispersion term, so can put a state that dispersion binds, as it does a large adsorbed molecule, far too high.", "search": "Each changed surface was searched with the potential PET-MAD-S 1.6, learned from r²SCAN without spin, with D3(BJ) added, in 144 to 528 relaxations from random starts, short hot dynamics, ligands placed anew and hops of anions. That potential was shown Mg in place of Mn. The lowest forms were then annealed and ranked again by a second learned potential, for further starts. Only forms in which every ligand is whole and bonded to the reacting atom, and no other metal atom has moved by over 1.6 Å, were counted. Those counts include a deeper search, from new starts and with more moves of anions, for the surface with 2 NMe₃ on its Mn atom and the surface without its Mn atom and 2 Cl. The vacancy was also searched without the limit on moves, which gained 0.1 eV at most. Molecules' shapes and spins were searched with the learned potential OrbMol-v2. DFT relaxed the lowest one or few of each, and its own lowest is given. A lower form may exist.", "crystal": "The bulk crystal is MnCl₂ in the space group R-3m, relaxed in r²SCAN+rVV10, with a 7×7×7 mesh of k-points. It starts as a ferromagnet, and its largest moment in μB ends at 4.6 in HSE06-D3(BJ), 4.6 in RPBE, 4.5 in rev-vdW-DF2, 4.6 in r²SCAN+rVV10 and 4.6 in ωB97M-V."}, "known_errors": ["This sort of step hasn't been checked against measurements on surfaces.", "A search with twice the effort and another seed led DFT to a form of one of the changed surfaces over 0.1 eV lower in 11 of 46 repeated cases (by up to 1.33 eV). Those repeats were made without any deeper search. On halides, slabs with 1.5 to 2.1 times the atoms changed 12 cases' energies by 0.076 eV on average (2.1% of their mean size), and by at most 0.22. VASP, on the same structures and where it found the same total moments, changed 26 cases' energies by 0.035 eV on average (1.3% of their mean size), and by at most 0.18. A finer k-mesh changed 24 cases' energies by 0.007 eV on average (0.2% of their mean size), and by at most 0.08.", "With two or more ligands on the atom, one search alone can miss a far lower form. ", "Molecules and crystals passed our check of the changes between like cases, against measured or tabulated enthalpies, which include the vibrations that these energies lack. r²SCAN+rVV10's mean errors, with their shares of the enthalpies' mean size, were 0.17 eV (5%) for 19 sublimations of halides, 0.10 eV (9%) for 13 gaseous dimers and adducts, 0.31 eV (33%) for 9 gas reactions that each exchange two to four F for Cl (half of it from InF₃ alone) and 0.33 eV (35%) for 4 reactions that form gaseous acetylacetonates. In the first two groups its values mostly lie above the enthalpies. On r²SCAN+rVV10's structures the four shares were 4, 8, 50 and 52% in HSE06-D3(BJ); 11, 10, 39 and 46% in rev-vdW-DF2; 43, 42, 41 and 53% in RPBE; 4, 5, 35 and 24% in ωB97M-V.", "Energies are electronic ones, extrapolated to no smearing, with no zero-point, thermal or entropy terms and no spin–orbit coupling. They hold for this slab and coverage, and the slab's size wasn't varied for this case.", "These are differences between minima. No barrier was calculated, nor any decomposition of the ligands, and each gas is the one written molecule, though some would condense or form larger ones."], "values": [{"quantity": "energy to take up the last ligand", "definition": "[the surface with 1 NMe₃ on its Mn atom] + NMe₃ → [the surface with 2 NMe₃ on its Mn atom]", "eV": {"r²SCAN+rVV10": -0.38, "HSE06-D3(BJ)": -0.33, "rev-vdW-DF2": -0.37, "RPBE": 0.47, "ωB97M-V": -0.4}, "agreement": "The 4 methods with dispersion agree on the sign, and span 0.07 eV, or 18% of r²SCAN+rVV10's value. RPBE, without dispersion, has the opposite sign to r²SCAN+rVV10."}, {"quantity": "energy for the atom to leave with its ligands", "definition": "[the surface with 2 NMe₃ on its Mn atom] → [the surface without its Mn atom and 2 Cl] + MnCl₂(NMe₃)₂", "eV": {"r²SCAN+rVV10": 2.01, "HSE06-D3(BJ)": 2.21, "rev-vdW-DF2": 1.64, "RPBE": -0.28, "ωB97M-V": 2.3}, "agreement": "The 4 methods with dispersion agree on the sign, and span 0.66 eV, or 33% of r²SCAN+rVV10's value. RPBE, without dispersion, has the opposite sign to r²SCAN+rVV10."}, {"quantity": "energy for the atom to leave as its plain halide", "definition": "[the starting surface] → [the surface without its Mn atom and 2 Cl] + MnCl₂", "eV": {"r²SCAN+rVV10": 2.81, "HSE06-D3(BJ)": 3.01, "rev-vdW-DF2": 2.31, "RPBE": 1.07, "ωB97M-V": 3.09}, "agreement": "The 4 methods with dispersion agree on the sign, and span 0.78 eV, or 28% of r²SCAN+rVV10's value. RPBE, without dispersion, has the same sign as r²SCAN+rVV10."}, {"quantity": "energy of the whole removal from this site", "definition": "[the starting surface] + 2 NMe₃ → [the surface without its Mn atom and 2 Cl] + MnCl₂(NMe₃)₂", "eV": {"r²SCAN+rVV10": 0.48, "HSE06-D3(BJ)": 0.76, "rev-vdW-DF2": 0.23, "RPBE": -0.12, "ωB97M-V": 0.67}, "agreement": "The 4 methods with dispersion agree on the sign, and span 0.53 eV, or 110% of r²SCAN+rVV10's value. RPBE, without dispersion, has the opposite sign to r²SCAN+rVV10."}, {"quantity": "energy of the whole removal from the bulk crystal", "definition": "[one Mn atom's share of the bulk crystal] + 2 NMe₃ → MnCl₂(NMe₃)₂", "eV": {"r²SCAN+rVV10": -0.04, "HSE06-D3(BJ)": 0.16, "rev-vdW-DF2": -0.18, "RPBE": -0.33, "ωB97M-V": 0.05}, "agreement": "The 4 methods with dispersion disagree on the sign, and span 0.34 eV. RPBE, without dispersion, has the same sign as r²SCAN+rVV10."}], "notes": ["In the search for the surface with 2 NMe₃ on its Mn atom, the learned potential met a form 0.70 eV below its own lowest, in which a ligand was no longer bonded to the reacting atom, and which DFT didn't calculate. That form was passed over, so the state may be metastable.", "With 2 NMe₃, 1 of the surface's own Cl has gone to a new site, and that state's energy includes this, on which the methods can differ much."], "states": {"about": "All of these are r²SCAN+rVV10's, unless a key names another method. An atom's number is its place in the cell, and a bonded neighbour is any atom within about 1.3 times the sum of the covalent radii. Atoms' moments are Hirshfeld's. A slab's gap and edges are those of the whole thin slab at its k-points, surface states and underside included, so they aren't the material's own. Where a molecule has no bound empty level, its LUMO is a state of its box. The dipole is the whole cell's, and is positive where its positive end is on top. Numbers differ from state to state. Positions are those of the reacting atom, its ligands and their bonded neighbours, or of the atoms around a vacancy, with the vacuum along +z.", "each": [{"state": "the starting surface", "formula": "Mn₂₄Cl₄₈", "bonded_neighbours_Å": {"Mn10": "Cl62 2.41, Cl61 2.41, Cl28 2.46, Cl59 2.59, Cl60 2.59"}, "bonds_that_tie_it_to_the_surface_Å": {"Mn10": [2.41, 2.41, 2.46, 2.59, 2.59]}, "bader_charges_e": {"Mn10": 1.41}, "moments_muB": {"cell": 120.0, "Mn10": 4.63, "sizes on the other Mn": "4.61 to 4.63"}, "gap_eV": {"r²SCAN+rVV10": 2.5, "HSE06-D3(BJ)": 4.2}, "band_edges_from_the_vacuum_eV": {"r²SCAN+rVV10": {"highest_filled": -6.2, "lowest_empty": -3.71}, "HSE06-D3(BJ)": {"highest_filled": -7.09, "lowest_empty": -2.89}}, "dipole_e_Å": 0.0, "positions_Å": "Mn10 12.88 0.41 13.81; Cl28 13.06 0.14 11.37; Cl59 15.41 -0.12 13.95; Cl60 12.34 -2.12 13.95; Cl61 13.61 2.65 14.31; Cl62 10.54 0.65 14.31"}, {"state": "the surface with 1 NMe₃ on its Mn atom", "formula": "Mn₂₄C₃H₉NCl₄₈", "bonded_neighbours_Å": {"Mn10": "N73 2.29, Cl62 2.48, Cl61 2.48, Cl60 2.63, Cl59 2.64, Cl28 2.68"}, "bonds_that_tie_it_to_the_surface_Å": {"Mn10": [2.48, 2.48, 2.63, 2.64, 2.68]}, "ligands'_bonds_to_metal_atoms_Å": ["NMe₃: N73–Mn10 2.29"], "rise_from_its_starting_place_Å": 0.48, "bader_charges_e": {"Mn10": 1.43, "N73": -1.08, "sum over the ligands": 0.08}, "moments_muB": {"cell": 120.0, "Mn10": 4.62, "sizes on the other Mn": "4.60 to 4.63"}, "gap_eV": {"r²SCAN+rVV10": 2.51, "HSE06-D3(BJ)": 4.21}, "dipole_e_Å": 0.65}, {"state": "the surface with 2 NMe₃ on its Mn atom", "formula": "Mn₂₄C₆H₁₈N₂Cl₄₈", "other_starts_relaxed_by_dft_lie_higher_by_eV": [0.0, 0.0], "bonded_neighbours_Å": {"Mn10": "N73 2.20, N86 2.20, Cl60 2.48, Cl59 2.59, Cl62 2.69"}, "bonds_that_tie_it_to_the_surface_Å": {"Mn10": [2.48, 2.59, 2.69]}, "ligands'_bonds_to_metal_atoms_Å": ["NMe₃: N73–Mn10 2.20", "NMe₃: N86–Mn10 2.20"], "rise_from_its_starting_place_Å": 1.52, "bader_charges_e": {"Mn10": 1.42, "N73": -1.1, "N86": -1.09, "sum over the ligands": 0.16}, "moments_muB": {"cell": 120.0, "Mn10": 4.63, "sizes on the other Mn": "4.60 to 4.63"}, "gap_eV": {"r²SCAN+rVV10": 2.48, "HSE06-D3(BJ)": 4.21}, "band_edges_from_the_vacuum_eV": {"r²SCAN+rVV10": {"highest_filled": -5.63, "lowest_empty": -3.16}, "HSE06-D3(BJ)": {"highest_filled": -6.57, "lowest_empty": -2.36}}, "dipole_e_Å": 0.47, "positions_Å": "Mn10 13.13 -0.51 15.33; Cl59 15.34 -0.24 14.02; Cl60 12.51 -2.44 13.90; Cl62 10.72 -1.19 16.32; N73 14.05 -1.46 17.09; C74 13.68 -0.66 18.27; C75 13.54 -2.84 17.26; C76 15.53 -1.54 17.01; H77 12.59 -0.61 18.36; H78 14.10 0.34 18.17; H79 14.08 -1.12 19.18; H80 12.46 -2.83 17.36; H81 13.99 -3.29 18.16; H82 13.81 -3.44 16.39; H83 15.81 -2.15 16.15; H84 15.91 -2.01 17.93; H85 15.94 -0.54 16.91; N86 12.24 1.47 14.93; C87 11.92 2.12 16.23; C88 13.11 2.39 14.17; C89 10.99 1.31 14.16; H90 12.85 2.29 16.78; H91 11.25 1.47 16.80; H92 11.43 3.08 16.05; H93 12.58 3.33 13.99; H94 13.39 1.95 13.22; H95 13.99 2.62 14.77; H96 10.58 2.29 13.93; H97 10.26 0.76 14.75; H98 11.20 0.80 13.22"}, {"state": "NMe₃", "formula": "C₃H₉N", "bader_charges_e": {"N1": -1.03}}, {"state": "the surface without its Mn atom and 2 Cl", "formula": "Mn₂₃Cl₄₆", "bonded_neighbours_Å": {"Cl27": "Mn22 2.41, Mn23 2.41", "Cl58": "Mn21 2.30, Mn22 2.53", "Cl59": "Mn14 2.30, Mn23 2.53", "Mn22": "Cl27 2.41, Cl58 2.53, Cl52 2.53, Cl57 2.61, Cl48 2.61, Cl46 2.66", "Mn23": "Cl27 2.41, Cl59 2.53, Cl52 2.53, Cl44 2.61, Cl55 2.61, Cl50 2.66", "Mn21": "Cl58 2.30, Cl63 2.35, Cl57 2.43, Cl56 2.44", "Mn14": "Cl59 2.30, Cl60 2.35, Cl44 2.43, Cl45 2.44"}, "moments_muB": {"cell": 115.0, "sizes on the other Mn": "4.60 to 4.63"}, "gap_eV": {"r²SCAN+rVV10": 2.47, "HSE06-D3(BJ)": 4.17}, "dipole_e_Å": 0.17, "positions_Å": "Mn14 9.83 -2.12 13.86; Mn21 16.43 2.19 13.86; Mn22 15.44 -0.28 11.58; Mn23 12.49 -2.21 11.58; Cl27 13.07 0.13 11.41; Cl58 15.49 0.10 14.08; Cl59 12.12 -2.10 14.08"}, {"state": "MnCl₂(NMe₃)₂", "formula": "MnC₆H₁₈N₂Cl₂", "bonded_neighbours_Å": {"Mn1": "N17 2.23, N4 2.23, Cl3 2.27, Cl2 2.27"}, "bader_charges_e": {"Mn1": 1.35, "Cl2": -0.75, "Cl3": -0.75, "N4": -1.09, "N17": -1.09}, "moments_muB": {"molecule": 5.0, "Mn1": 4.52, "Cl2": 0.13, "Cl3": 0.13}, "homo_lumo_gap_eV": {"r²SCAN+rVV10": 3.51, "HSE06-D3(BJ)": 5.05}, "positions_Å": "Mn1 8.54 8.62 10.27; Cl2 9.89 8.45 12.09; Cl3 6.72 7.52 9.45; N4 7.74 10.69 10.51; C5 8.79 11.66 10.82; C6 6.97 11.13 9.33; C7 6.83 10.56 11.66; H8 9.45 11.77 9.96; H9 9.38 11.30 11.66; H10 8.36 12.64 11.06; H11 6.48 12.09 9.52; H12 6.22 10.38 9.09; H13 7.64 11.24 8.48; H14 6.36 11.53 11.89; H15 7.40 10.22 12.52; H16 6.06 9.83 11.43; N17 9.99 8.39 8.60; C18 9.39 8.68 7.29; C19 11.20 9.21 8.79; C20 10.35 6.97 8.67; H21 9.14 9.74 7.23; H22 8.48 8.09 7.18; H23 10.08 8.44 6.48; H24 10.93 10.27 8.72; H25 11.95 8.99 8.03; H26 11.61 9.02 9.78; H27 10.79 6.76 9.65; H28 11.08 6.71 7.89; H29 9.45 6.36 8.55"}, {"state": "MnCl₂", "formula": "MnCl₂", "bonded_neighbours_Å": {"Mn1": "Cl2 2.16, Cl3 2.16"}, "bader_charges_e": {"Mn1": 1.31, "Cl3": -0.66}, "moments_muB": {"molecule": 5.0, "Mn1": 4.75, "Cl2": 0.13, "Cl3": 0.13}}]}, "run_times": ["r²SCAN+rVV10 relaxation in our DFT code, with the learned potential PET-MAD choosing the steps, 7 runs (69 to 98 atoms): 179 to 1,114 s each on 16 vCPUs (AMD EPYC, Intel Xeon).", "r²SCAN+rVV10 single point in our DFT code, with a search for lower electronic states, 7 runs (69 to 98 atoms): 123 to 457 s each on 16 vCPUs (AMD EPYC, Intel Xeon).", "search for low forms with the learned potential PET-MAD and D3(BJ), 7 runs (69 to 98 atoms): 569 to 1,674 s each on 16 vCPUs (AMD EPYC, Intel Xeon).", "search for low forms with the learned potential PET-MAD and D3(BJ) (72 atoms): 858 s on 32 vCPUs (AMD EPYC).", "rev-vdW-DF2 single point in our DFT code, with a search for lower electronic states, 5 runs (69 to 98 atoms): 45 to 121 s each on 16 vCPUs (AMD EPYC, AMD EPYC 9755, Intel Xeon 6975P-C).", "RPBE single point in our DFT code, with a search for lower electronic states, 5 runs (69 to 98 atoms): 33 to 142 s each on 16 vCPUs (AMD EPYC, AMD EPYC 9755, Intel Xeon 6975P-C).", "HSE06-D3(BJ) single point in our DFT code, with a search for lower electronic states, 3 runs (69 to 72 atoms): 20 to 24 s each on one H200.", "ωB97M-V single point in our DFT code, with a search for lower electronic states, 2 runs (69 to 72 atoms): 53 to 66 s each on one H200.", "anneals by molecular dynamics, and relaxations with a learned potential, and not DFT, 4 runs (69 to 98 atoms): 53 to 120 s each on one shared H100.", "HSE06-D3(BJ) single point in our DFT code, with a search for lower electronic states, 2 runs (85 to 98 atoms): 1,027 to 2,312 s each on 16 vCPUs (Intel Xeon).", "a run of our DFT code that needed more memory, 3 runs (29 to 98 atoms): 603 to 2,080 s each on 16 vCPUs (AMD EPYC 9755, Intel Xeon, Intel Xeon 6975P-C).", "ωB97M-V single point in our DFT code, with a search for lower electronic states, 3 runs (69 to 98 atoms): 56 to 93 s each on one H100.", "search for a molecule's low forms with the learned potential OrbMol-v2, 3 runs (3 to 29 atoms): 15 to 147 s each on 8 vCPUs (AMD EPYC, Intel Xeon).", "r²SCAN+rVV10 relaxation of a molecule in our DFT code, with the learned potential OrbMol-v2 choosing the steps, 3 runs (3 to 29 atoms): 27 to 411 s each on 16 vCPUs (AMD EPYC, Intel Xeon).", "r²SCAN+rVV10 single point of a molecule in our DFT code, with a search for lower electronic states, 2 runs (3 to 13 atoms): 40 to 61 s each on 8 vCPUs (AMD EPYC).", "rev-vdW-DF2 single point of a molecule in our DFT code, with a search for lower electronic states, 2 runs (3 to 13 atoms): 22 to 35 s each on 8 vCPUs (AMD EPYC).", "RPBE single point of a molecule in our DFT code, with a search for lower electronic states, 2 runs (3 to 13 atoms): 11 to 20 s each on 8 vCPUs (AMD EPYC).", "HSE06-D3(BJ) single point of a molecule in our DFT code, with a search for lower electronic states (13 atoms): 30 s on 8 vCPUs (AMD EPYC).", "ωB97M-V single point of a molecule in our DFT code, with a search for lower electronic states (13 atoms): 89 s on 8 vCPUs (AMD EPYC).", "r²SCAN+rVV10 single point of a molecule in our DFT code, with a search for lower electronic states (29 atoms): 202 s on 16 vCPUs (Intel Xeon 6975P-C).", "rev-vdW-DF2 single point of a molecule in our DFT code, with a search for lower electronic states (29 atoms): 91 s on 16 vCPUs (Intel Xeon).", "RPBE single point of a molecule in our DFT code, with a search for lower electronic states (29 atoms): 42 s on 16 vCPUs (Intel Xeon).", "HSE06-D3(BJ) single point of a molecule in our DFT code, with a search for lower electronic states (29 atoms): 224 s on 16 vCPUs (Intel Xeon).", "ωB97M-V single point of a molecule in our DFT code, with a search for lower electronic states (29 atoms): 313 s on 32 vCPUs (AMD EPYC).", "HSE06-D3(BJ) single point of a molecule in our DFT code, with a search for lower electronic states (3 atoms): 15 s on one H200.", "ωB97M-V single point of a molecule in our DFT code, with a search for lower electronic states (3 atoms): 23 s on one H200.", "r²SCAN+rVV10 single point of the bulk crystal in our DFT code, with a search for lower electronic states (3 atoms): 7 s on 16 vCPUs (AMD EPYC).", "rev-vdW-DF2 single point of the bulk crystal in our DFT code, with a search for lower electronic states (3 atoms): 6 s on 16 vCPUs (AMD EPYC).", "RPBE single point of the bulk crystal in our DFT code, with a search for lower electronic states (3 atoms): 6 s on 16 vCPUs (AMD EPYC).", "HSE06-D3(BJ) single point of the bulk crystal in our DFT code, with a search for lower electronic states (3 atoms): 14 s on one H100.", "ωB97M-V single point of the bulk crystal in our DFT code, with a search for lower electronic states (3 atoms): 23 s on one H200."]}